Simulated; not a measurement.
{"formula": "CsPbCl3", "space_group": "Pm-3m", "property": "an insulator's gap by self-consistent GW, the same whatever the starting functional", "method": {"name": "QSGW, starting from the crystal as relaxed in r²SCAN+rVV10", "program": "VASP 6.6.1; our DFT code", "as_run": ["QSGW, by VASP on top of our DFT code's G₀W₀, on the structure that r²SCAN+rVV10 relaxed in our DFT code, without spin–orbit coupling or phonons. Starting from HSE06, the levels and orbitals are iterated in both G and the screening."], "by_quantity": ["band gap, least direct gap: QSGW"], "in_general": "Quasiparticle self-consistent GW iterates the levels and orbitals until they reproduce themselves, so it doesn't depend on the starting functional. Its screening lacks the attraction between electrons and holes and is too weak, so its gaps were 0.55 eV wider than measured ones on average over 154 crystals (Großmann and colleagues, 2025). Spin–orbit coupling and phonons, which both narrow gaps, are left out. Our DFT code calculates the first step and VASP the further cycles. Our own scripts extrapolate the first step in plane waves and k-points, add the cycles' change, corrected for their coarse mesh, and interpolate onto denser bands."}, "notes": ["QSGW, by VASP on top of our DFT code's G₀W₀, on the structure that r²SCAN+rVV10 relaxed in our DFT code, without spin–orbit coupling or phonons. Starting from HSE06, the levels and orbitals are iterated in both G and the screening.", "Spin–orbit coupling on Pb can narrow the gap by tenths of an eV or more where its p or d states form a band edge, above all a degenerate one."], "structure": {"cell": {"a": 5.627}, "sites": [["Cs", "1a", 0, 0, 0], ["Pb", "1b", 0.5, 0.5, 0.5], ["Cl", "3c", 0, 0.5, 0.5]], "relaxed_in": "r²SCAN+rVV10", "starting_structure": "a calculated one from the Materials Project"}, "values": {"band_gap_by_QSGW_in_eV": 4.58, "least_direct_gap_by_QSGW_in_eV": 4.58}, "notes_on_the_results": {"notes": ["Band gap by QSGW: 4.58 eV, direct, at R.", "Between the two edge states HSE06 gives a gap of 2.65 eV, one step of GW from it gives 3.94 and QSGW gives 4.58."], "on_the_method": {"caveats": ["The numerical error is about ±0.11 eV, its largest part from the first step's extrapolations."], "uncertainty_of_the_calculation": {"band gap": "0.11 eV"}}}, "run_times": {"this_calculation": ["Our DFT code, G₀W₀@HSE06 quasiparticle energies with their ground state, 3 runs (5 atoms, 427 bands, 100 eV screening cutoff): from 93 s (16 k-points) to 22 min (32 k-points) on 4 vCPUs, summing to 30 min.", "Our DFT code, G₀W₀@r²SCAN quasiparticle energies with their ground state, 4 runs (5 atoms, 2 k-points): from 17 s (427 bands, 100 eV screening cutoff) to 5.8 min (1,722 bands, 260 eV screening cutoff) on 4 vCPUs (Intel Xeon), summing to 7.8 min.", "Our DFT code, r²SCAN+rVV10 single point with band energies, 2 runs (5 atoms, 54 k-points): 3 s (bands at 8 k-points) and 3 s (bands at 1 k-point) on 4 vCPUs (AMD EPYC)."]}}